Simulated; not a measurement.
{"material": "amorphous SiO₂/largely crystalline HfO₂ with an oxide layer of 75% Li and 25% Pr", "family": "dipole layers between amorphous silica and largely crystalline hafnia", "design": {"dopant": "Pr", "codopant": "Li", "share": 75}, "added_cations_1e14_per_cm2": {"Li": 5.44, "Pr": 1.81}, "method": "Learned potentials made this structure. NEP89 quenched the two films, and PET-MAD relaxed them, and then, with every mass set to 25 u, melted the middle of the stack at 5000 K, held it at 3200 K for 4.5 ps, cooled it to 1400 K in 9 ps and then to 100 K, and relaxed it. r²SCAN in our DFT code at 500 eV (PAW, Γ point, dipole correction) then relaxed it for up to 12 steps, towards 0.12 eV/Å. Atoms tagged 0 stayed where the potentials put them, and those tagged 2 moved as one body. The undoped stacks' and crystalline oxides' values were calculated beforehand in our DFT code, with the same PAW files. A threshold shift is the vacuum step of a blank, which is the same stack with a layer of HfO₂, less this stack's. The learned potential is poor for open 4f shells, so it melted La in place of Pr, and only the DFT relaxation tells the two apart. There Pr is trivalent, with its 4f electrons held in the core, so their levels are left out of the gap.", "check_against_measurements": "This method missed its check: for six elements, differences between mean shifts were 0.32 V off, where 0.25 was allowed and predicting no change gives 0.44. That supports a large change's direction, and not its size. The other quantities are unchecked. No measured shift was compared for Li. No measured shift was compared for Pr.", "limits": "There is no silicon channel, gate metal or fixed charge, and the layer was put at the interface by hand. The potentials have no explicit long-range electrostatics. PET-MAD's energies favour large dipoles more than r²SCAN's do, so it probably exaggerates differences between layers. The slab's free faces can set its gap. The melt's height is fixed by an assumed volume for each oxide, which the added thickness mostly repeats.", "note": "This is one small glass. Its step scatters from glass to glass by 0.6 to 1.2 V, depending on the layer, so only the mean of many is a prediction. A state's shares are as our DFT code divides it among the atoms, and another division would give other shares.", "caution": "Some of these results are doubtful; see the notes after them.", "zero_of_the_shifts": "The blank only adds HfO₂ to HfO₂, which should shift nothing, yet its vacuum step lies 0.26 ± 0.05 V from that of the stack with no layer, for an unknown cause. So the zero of these shifts is unsure by about that much, and those from the blank were mostly more negative than the measured ones.", "threshold_shift_of_all_cells_V": {"mean": -0.906, "standard_error": 0.068, "cells": 128, "mean_from_the_stack_with_no_layer": -0.641}, "r2SCAN": {"vacuum_step_hafnia_less_silica_eV": 0.127, "slab_gap_eV": 4.014, "highest_filled_state_shares": {"Si": 0.01, "O": 0.94, "Hf": 0.03, "Pr": 0.0, "Li": 0.01}, "lowest_empty_state_shares": {"Si": 0.28, "O": 0.68, "Hf": 0.0, "Pr": 0.0, "Li": 0.04}, "threshold_shift_V": -2.209, "largest_force_left_eV_per_angstrom": 0.095, "dopants": {"Li": {"effective_coordination_number": 3.02, "oxygen_bond_angstrom": 1.993, "share_of_its_oxygens_on_Si": 0.82, "share_of_its_oxygens_on_Hf": 0.29}, "Pr": {"effective_coordination_number": 6.33, "oxygen_bond_angstrom": 2.466, "share_of_its_oxygens_on_Si": 0.62, "share_of_its_oxygens_on_Hf": 0.54}}, "Si_O_Si_bridges": 42, "oxygens_on_one_Si": 12, "O_O_bonds": 0}, "structure_from_the_learned_potentials": {"cell_angstrom": [10.5, 10.5, 28.0], "elements": "Si Si Si O O Si O Si O O O O O Si O Si O Si O O O Si O O Si O O O O O Si Si Si O Si Si O Si O O O O Si O Si O O O O O Si Si O O O Si Si O O O Si O O Si O O O O O O O O Hf O O O Hf O O O O O O O O O O O Hf Hf O O O O Hf O Hf Hf Hf Hf Hf O O O O Hf O Hf O Hf Hf O O O O Hf O O Hf O Hf Hf Hf O O Hf Hf O Hf Hf O O O O Hf O O O O O O O O O Pr Pr O O O Li O Li O Li Li Li O Li", "tags": "10000010011110101010001000001111110011000001101000111111111011110110100012221221221222211111122111212121121212221121112221122111221221211122122111111111111111", "positions_angstrom": [[4.082, 7.944, 11.432], [4.351, 6.326, 8.881], [2.448, 8.462, 8.032], [2.838, 4.144, 6.192], [7.627, 9.33, 5.334], [5.653, 1.527, 7.781], [2.677, 1.045, 10.345], [7.677, 0.293, 6.028], [6.146, 0.677, 6.462], [9.737, 5.073, 12.15], [6.154, 10.393, 13.169], [4.0, 6.561, 10.478], [0.687, 7.589, 14.139], [7.079, 5.138, 6.134], [5.027, 1.005, 15.192], [1.261, 4.443, 6.442], [1.386, 4.092, 10.834], [0.442, 7.311, 6.382], [7.3, 9.624, 10.924], [1.574, 8.473, 6.648], [0.241, 3.421, 5.64], [9.214, 2.897, 5.957], [7.817, 8.293, 13.189], [8.537, 1.519, 5.298], [8.112, 7.9, 5.964], [5.745, 7.101, 8.722], [7.882, 7.853, 7.585], [10.353, 6.924, 7.833], [9.462, 4.129, 9.779], [9.847, 10.133, 11.757], [0.057, 7.626, 9.29], [8.861, 9.956, 10.538], [6.711, 9.089, 12.368], [0.408, 6.264, 10.095], [7.291, 6.694, 8.574], [4.309, 4.074, 6.87], [2.762, 7.848, 12.336], [6.408, 1.048, 14.354], [3.362, 9.729, 8.38], [4.557, 2.524, 7.183], [8.149, 4.062, 5.573], [8.451, 0.153, 7.446], [8.473, 1.536, 8.315], [9.389, 8.645, 9.686], [3.727, 0.073, 9.703], [7.405, 5.312, 7.726], [1.428, 8.482, 9.296], [3.285, 7.091, 7.946], [7.002, 2.208, 8.384], [9.685, 7.836, 5.53], [2.138, 7.115, 13.686], [8.589, 4.931, 10.916], [7.961, 6.246, 10.052], [1.894, 5.518, 13.069], [7.376, 4.022, 11.484], [6.116, 3.719, 12.586], [1.143, 1.698, 14.063], [8.885, 0.928, 9.755], [10.275, 2.966, 16.987], [4.376, 4.826, 8.305], [0.787, 4.487, 12.384], [4.157, 9.371, 10.707], [0.828, 3.097, 13.198], [0.475, 4.702, 9.578], [0.984, 4.418, 8.061], [5.082, 0.889, 9.171], [3.295, 7.434, 14.785], [9.368, 2.627, 7.555], [8.682, 8.052, 15.599], [7.318, 6.586, 5.4], [1.026, 5.926, 5.804], [5.529, 4.662, 5.945], [1.366, 10.04, 18.444], [3.745, 6.378, 20.88], [6.232, 1.132, 22.639], [3.745, 9.878, 20.881], [6.249, 2.941, 18.5], [6.274, 6.379, 20.682], [1.027, 6.374, 20.703], [4.903, 3.053, 17.041], [6.231, 4.63, 22.636], [3.432, 1.124, 22.7], [5.461, 1.052, 18.841], [8.672, 8.126, 22.702], [0.986, 4.625, 22.659], [6.232, 8.135, 22.632], [9.001, 2.871, 20.888], [6.576, 2.461, 13.504], [6.22, 9.668, 18.39], [3.585, 8.086, 16.743], [4.994, 8.082, 19.085], [10.284, 4.598, 19.041], [4.991, 4.633, 19.068], [6.274, 9.885, 20.678], [2.284, 6.376, 22.282], [7.489, 7.846, 18.412], [1.146, 6.436, 18.568], [9.013, 4.538, 17.293], [10.119, 1.123, 21.182], [9.169, 1.196, 16.695], [7.525, 9.876, 22.267], [2.324, 8.213, 18.442], [1.028, 9.876, 20.702], [2.551, 1.856, 14.844], [2.465, 1.256, 18.454], [2.283, 2.874, 22.282], [10.09, 6.417, 17.228], [10.116, 4.623, 21.185], [5.088, 6.24, 16.884], [7.524, 6.376, 22.269], [2.283, 9.876, 22.283], [9.001, 9.874, 20.886], [10.402, 8.204, 19.083], [7.794, 0.748, 15.151], [6.276, 2.874, 20.68], [1.127, 2.909, 18.553], [5.487, 7.963, 12.254], [5.745, 5.072, 13.365], [7.524, 2.873, 22.268], [3.432, 8.126, 22.699], [4.863, 4.628, 21.163], [3.611, 4.7, 17.478], [6.154, 6.401, 18.609], [1.029, 2.87, 20.7], [3.747, 2.877, 20.884], [9.148, 8.427, 17.464], [3.519, 1.503, 16.554], [10.416, 1.155, 18.965], [4.862, 8.129, 21.161], [4.864, 1.128, 21.162], [10.48, 9.937, 16.91], [0.988, 8.127, 22.66], [8.67, 4.623, 22.7], [7.836, 2.59, 17.384], [10.117, 8.126, 21.184], [7.436, 4.826, 18.488], [2.392, 3.232, 16.918], [2.812, 9.997, 16.66], [0.988, 1.127, 22.659], [8.674, 1.122, 22.701], [4.867, 3.316, 11.606], [9.002, 6.375, 20.89], [3.431, 4.627, 22.697], [5.402, 9.006, 16.711], [9.837, 9.513, 14.01], [6.769, 6.719, 14.827], [8.043, 10.241, 17.743], [10.339, 1.297, 14.939], [2.436, 6.25, 16.957], [6.019, 2.323, 10.383], [1.477, 0.402, 13.162], [1.178, 0.278, 11.378], [8.3, 5.274, 15.587], [4.053, 5.049, 12.289], [3.375, 0.371, 13.876], [3.104, 2.721, 10.97], [2.304, 4.69, 18.987], [9.913, 6.573, 15.291]]}, "structure_after_r2SCAN": {"cell_angstrom": [10.5, 10.5, 28.0], "elements": "Si Si Si O O Si O Si O O O O O Si O Si O Si O O O Si O O Si O O O O O Si Si Si O Si Si O Si O O O O Si O Si O O O O O Si Si O O O Si Si O O O Si O O Si O O O O O O O O Hf O O O Hf O O O O O O O O O O O Hf Hf O O O O Hf O Hf Hf Hf Hf Hf O O O O Hf O Hf O Hf Hf O O O O Hf O O Hf O Hf Hf Hf O O Hf Hf O Hf Hf O O O O Hf O O O O O O O O O Pr Pr O O O Li O Li O Li Li Li O Li", "tags": "10000010011110101010001000001111110011000001101000111111111011110110100012221221221222211111122111212121121212221121112221122111221221211122122111111111111111", "positions_angstrom": [[4.027, 7.97, 11.399], [4.351, 6.326, 8.881], [2.448, 8.462, 8.032], [2.838, 4.144, 6.192], [7.627, 9.33, 5.334], [5.653, 1.527, 7.781], [2.635, 1.062, 10.295], [7.677, 0.293, 6.028], [6.146, 0.677, 6.462], [9.726, 5.023, 12.124], [6.079, 10.508, 12.975], [3.99, 6.571, 10.464], [0.571, 7.6, 13.983], [7.079, 5.138, 6.134], [5.086, 0.947, 15.174], [1.261, 4.443, 6.442], [1.376, 4.091, 10.791], [0.442, 7.311, 6.382], [7.236, 9.663, 10.765], [1.574, 8.473, 6.648], [0.241, 3.421, 5.64], [9.214, 2.897, 5.957], [7.769, 8.398, 13.018], [8.537, 1.519, 5.298], [8.112, 7.9, 5.964], [5.745, 7.101, 8.722], [7.882, 7.853, 7.585], [10.353, 6.924, 7.833], [9.435, 4.136, 9.748], [9.795, 10.154, 11.709], [0.05, 7.629, 9.29], [8.828, 9.963, 10.488], [6.646, 9.18, 12.23], [0.386, 6.266, 10.091], [7.291, 6.694, 8.574], [4.309, 4.074, 6.87], [2.647, 7.869, 12.197], [6.39, 1.074, 14.234], [3.362, 9.729, 8.38], [4.557, 2.524, 7.183], [8.149, 4.062, 5.573], [8.451, 0.153, 7.446], [8.473, 1.536, 8.315], [9.381, 8.656, 9.648], [3.707, 0.097, 9.689], [7.405, 5.312, 7.726], [1.425, 8.476, 9.289], [3.285, 7.091, 7.946], [7.002, 2.208, 8.384], [9.685, 7.836, 5.53], [2.036, 7.154, 13.567], [8.566, 4.92, 10.902], [7.964, 6.256, 10.043], [1.866, 5.53, 13.008], [7.327, 4.039, 11.446], [6.039, 3.784, 12.542], [1.199, 1.646, 13.962], [8.911, 0.947, 9.737], [10.158, 3.096, 16.659], [4.376, 4.826, 8.305], [0.786, 4.466, 12.345], [4.144, 9.399, 10.684], [0.908, 3.061, 13.113], [0.451, 4.706, 9.567], [0.984, 4.418, 8.061], [5.067, 0.903, 9.163], [3.226, 7.517, 14.607], [9.368, 2.627, 7.555], [8.498, 8.085, 15.381], [7.318, 6.586, 5.4], [1.026, 5.926, 5.804], [5.529, 4.662, 5.945], [1.228, 10.038, 18.173], [3.496, 6.421, 20.55], [5.983, 1.174, 22.309], [3.496, 9.92, 20.552], [6.109, 3.011, 18.179], [6.025, 6.421, 20.352], [0.778, 6.417, 20.374], [4.825, 3.19, 16.705], [5.982, 4.672, 22.307], [3.183, 1.167, 22.37], [5.205, 1.092, 18.373], [8.422, 8.168, 22.373], [0.737, 4.667, 22.33], [5.983, 8.177, 22.302], [8.752, 2.914, 20.558], [6.489, 2.547, 13.487], [6.061, 9.705, 18.024], [3.504, 8.068, 16.614], [4.747, 8.126, 18.692], [10.083, 4.64, 18.742], [4.796, 4.688, 18.76], [6.024, 9.928, 20.348], [2.034, 6.418, 21.953], [7.312, 7.905, 18.217], [0.945, 6.456, 18.266], [8.824, 4.593, 16.973], [9.87, 1.165, 20.853], [9.14, 1.255, 16.546], [7.275, 9.919, 21.937], [2.135, 8.209, 18.217], [0.779, 9.919, 20.372], [2.632, 1.775, 14.699], [2.267, 1.284, 18.261], [2.034, 2.916, 21.953], [9.906, 6.449, 16.933], [9.867, 4.665, 20.855], [4.932, 6.258, 16.596], [7.275, 6.418, 21.94], [2.034, 9.918, 21.954], [8.752, 9.916, 20.556], [10.222, 8.224, 18.793], [7.828, 0.726, 14.899], [6.027, 2.917, 20.35], [0.966, 2.977, 18.247], [5.426, 8.023, 12.233], [5.617, 5.162, 13.238], [7.275, 2.915, 21.939], [3.182, 8.168, 22.369], [4.614, 4.67, 20.834], [3.443, 4.743, 17.172], [6.0, 6.433, 18.313], [0.78, 2.912, 20.371], [3.498, 2.919, 20.554], [8.96, 8.46, 17.221], [3.53, 1.52, 16.473], [10.178, 1.209, 18.556], [4.613, 8.172, 20.831], [4.615, 1.17, 20.833], [10.363, 9.888, 16.626], [0.738, 8.169, 22.33], [8.421, 4.665, 22.371], [7.724, 2.616, 17.132], [9.868, 8.168, 20.855], [7.255, 4.861, 18.201], [2.302, 3.207, 16.68], [2.813, 10.005, 16.541], [0.739, 1.17, 22.33], [8.425, 1.164, 22.372], [4.818, 3.344, 11.538], [8.752, 6.417, 20.561], [3.181, 4.669, 22.368], [5.397, 8.891, 16.332], [9.762, 9.569, 13.944], [6.515, 6.927, 14.642], [7.896, 10.284, 17.494], [10.382, 1.3, 14.829], [2.269, 6.292, 16.67], [6.01, 2.376, 10.384], [1.484, 0.324, 13.08], [1.135, 0.251, 11.314], [8.042, 5.355, 15.343], [3.962, 5.078, 12.215], [3.355, 0.178, 13.899], [3.064, 2.702, 11.008], [2.118, 4.729, 18.684], [9.66, 6.604, 15.007]]}, "notes_on_the_results": {"known_limit": "Where our DFT code holds a lanthanide's 4f shell in the core, it uses pslibrary's PAW files with an added f projector. That projector was set by agreement with VASP, so a repeat in VASP isn't wholly independent. "}, "run_times": ["melt and quench of 2 cells with the learned potential PET-MAD, 64 runs (158 atoms): 2,025 to 6,160 s each on 4 vCPUs (AMD EPYC, Intel Xeon).", "r²SCAN relaxation in our DFT code, 128 runs (158 atoms): 114 to 981 s each on 16 vCPUs (AMD EPYC, Intel Xeon).", "HSE06 single point in our DFT code, 4 runs (158 atoms): 711 to 928 s each on 16 vCPUs (Intel Xeon)."]}